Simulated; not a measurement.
{"reaction": "[AlMe2F]2 → 2 AlMe2F", "what": "Splitting the dimer of fluorodimethylaluminium, in the gas", "ligands": {"Me": "methyl"}, "about": "Each species is calculated as one uncharged molecule in vacuum, in its lowest form found, whatever its form in a real solid, liquid or vapour. Molecules are chosen to fill series, and some have never been made.", "series": ["Splitting the dimer of MMe2F, in the gas", "Splitting the dimer of AlFZ2, in the gas", "Splitting the dimer of AlMe2Z, in the gas"], "method": {"program": "The DFT code, in Gaussian basis sets, with all electrons and scalar relativity (X2C).", "structures": "Shapes, conformers and spins were searched with the learned potential OrbMol-v2. The lowest few of each spin were then relaxed in PBE0-D3(BJ), which also gave the harmonic vibrations. That used x2c-TZVPPall on C and H, and the energies' basis on other atoms.", "energies": "Single points on those structures, each with a search for lower electronic states, in x2c-TZVPPall (quadruple zeta from K on) with added diffuse functions, and with no counterpoise correction. Open shells are unrestricted, and so is a singlet where that lowers it. Each species has the spin that is lowest in ωB97M-V, which is the main method. ωB97M(2) is a double hybrid.", "CCSD(T)": "On restricted Hartree–Fock orbitals, in x2c-TZVPPall, plus MP2's change on going to x2c-QZVPPall with added diffuse functions. Hf to Hg instead have cc-pwCVTZ-PP and cc-pwCVQZ-PP, with core potentials. The valence is correlated, with any shells just under it, and the rest is frozen. It isn't extrapolated to a complete basis.", "thermal_terms": "An ideal gas at 1 bar, of rigid rotors with PBE0-D3(BJ)'s unscaled harmonic vibrations. The entropy of modes under about 100 cm⁻¹ is damped by Grimme's formula. Only one conformer counts, so entropies and free energies of floppy molecules are rough. All the methods share these terms, and the spin–orbit shift.", "charges_and_bond_orders": "Intrinsic charges and spin populations come from the DFT code's own form of intrinsic atomic orbitals, and bond orders are Wiberg–Mayer indices in similar orbitals.", "spin_orbit_coupling": "Only degenerate radicals' first-order lowering is counted, from their PBE0 orbitals, or for a free atom from the DFT code's built-in PBE atom."}, "check_against_measurements": "On 20 measured enthalpies of splitting dimers (halides of Li, Na, K, Al, Ga, In, Sn and Fe, and Al2Me6), ωB97M-V is off by a mean of 5 kJ/mol (3.1%), and passes the marks that were set beforehand. Its changes between like molecules are 14% off, and 28 of the 28 clear ones have the right sign. The other methods' mean errors are PBE0-D3(BJ) 3.7%, r²SCAN-D4 3.7%, ωB97M(2) 2.9%, CCSD(T) 1.5% on 12. CCSD(T)'s leaves out 2 cases with a free Cu atom or opposed spins, withheld by a rule made after this check showed that such values can be far off.", "check_of_the_search": "Of 139 random reactions that were searched again, with 2.5 times the effort and other random starts, 0 of 263 species and 2 of 32 saddles came out over 4 kJ/mol lower. The largest fall in a barrier was 41 kJ/mol (13%). The reaction enthalpies moved by a mean of 0.1 kJ/mol (0.04%). That leaves out 1 whose repeat hadn't ended.", "products_less_reactants": {"enthalpy_at_298_K_kJ_per_mol": {"ωB97M-V": 183.6, "PBE0-D3(BJ)": 180.6, "r²SCAN-D4": 189.6, "ωB97M(2)": 180.0, "CCSD(T)": 186.5}, "agreement": "The 5 values agree on its sign. They span 10 kJ/mol, or 5% of ωB97M-V's.", "its_parts_kJ_per_mol": {"ωB97M-V electronic energy": 189.0, "spin–orbit shift": 0.0, "PBE0-D3(BJ) zero-point energy": -7.5, "heating to 298 K": 2.1}, "PBE0-D3(BJ)_entropy_at_298_K_J_per_mol_K": 215, "ωB97M-V_Gibbs_energy_at_1_bar_kJ_per_mol": {"298 K": 120, "500 K": 76, "700 K": 33}, "D3(BJ)_dispersion's_part_of_PBE0's_value_kJ_per_mol": 12.6}, "ceilings_on_the_rate": {"method": "A rough ceiling, as no path was searched: the equilibrium constant, times the rate at which the two products would rejoin if every collision of hard spheres 5 Å across did so, and at most kT/h. A barrier to rejoining, a change of spin or the need to line up makes the real rate lower, perhaps by powers of ten. It's the forward rate alone, in the high-pressure limit, so a small molecule at a reactor's pressure can be far slower, and a surface far faster. The rates aren't checked against measurements, and an error of 10 kJ/mol changes one 8-fold at 300 °C. The methods share their entropies, whose error can be tenfold too, and isn't in the spread.", "200 °C": {"log10_of_the_rate_per_s": {"ωB97M-V": 0.5, "PBE0-D3(BJ)": 0.8, "r²SCAN-D4": -0.2, "ωB97M(2)": 0.9, "CCSD(T)": 0.2}, "spread_across_methods_in_powers_of_ten": 1.1, "in_ωB97M-V": {"set_by": "the products' parting", "ΔH_kJ_per_mol": 181, "log10_of_the_prefactor_of_exp(−ΔH/RT)_per_s": 20.5}}, "300 °C": {"log10_of_the_rate_per_s": {"ωB97M-V": 4.0, "PBE0-D3(BJ)": 4.2, "r²SCAN-D4": 3.4, "ωB97M(2)": 4.3, "CCSD(T)": 3.7}, "spread_across_methods_in_powers_of_ten": 0.9, "in_ωB97M-V": {"set_by": "the products' parting", "ΔH_kJ_per_mol": 179, "log10_of_the_prefactor_of_exp(−ΔH/RT)_per_s": 20.3}}, "400 °C": {"log10_of_the_rate_per_s": {"ωB97M-V": 6.4, "PBE0-D3(BJ)": 6.6, "r²SCAN-D4": 5.9, "ωB97M(2)": 6.7, "CCSD(T)": 6.2}, "spread_across_methods_in_powers_of_ten": 0.7, "in_ωB97M-V": {"set_by": "the products' parting", "ΔH_kJ_per_mol": 178, "log10_of_the_prefactor_of_exp(−ΔH/RT)_per_s": 20.2}}}, "species": [{"species": "[AlMe2F]2", "name": "fluorodimethylaluminium dimer", "formula": "C4H12Al2F2", "spin": "singlet", "starts_relaxed": {"by the learned potential": 48, "by DFT, until clearly higher": 1}, "in_PBE0-D3(BJ)": {"bonds_to_the_centre": [{"ligand": "Me", "count": 4, "distances_Å": {"Al–C": 1.94}, "bond_order": 0.81, "relaxed_force_constant_N_per_m": 242, "ligand's_intrinsic_charge_e": -0.39}, {"ligand": "F", "count": 2, "binds": "bridging", "distances_Å": {"Al–F": [1.836, 1.836]}, "sum_of_those_bonds'_orders": 0.74, "ligand's_intrinsic_charge_e": -0.54}], "angles_degrees": {"C–Al–C": [128], "C–Al–F": [110], "F–Al–F": [80]}, "distance_between_the_centres_Å": 2.803, "bond_order_between_the_centres": 0.03, "centre's_charge_e": {"intrinsic": 1.32, "Bader": 2.42}, "dipole_moment_D": 0.0, "highest_filled_level_eV": -7.71, "orbital_gap_eV": 7.3, "zero_point_energy_kJ_per_mol": 391.6, "entropy_at_298_K_J_per_mol_K": 476, "strongest_harmonic_infrared_bands_[cm⁻¹,km/mol]": [[497, 164], [719, 292], [730, 184], [750, 262], [1230, 149]], "atoms_Å": "Al 0.000 0.000 0.000; C -1.457 -1.260 -0.229; H -1.448 -2.041 0.535; H -2.429 -0.762 -0.176; H -1.408 -1.755 -1.203; C 0.413 1.548 -1.094; H -0.415 2.262 -1.106; H 1.298 2.079 -0.735; H 0.601 1.265 -2.134; F 0.165 0.439 1.775; Al 1.711 -0.470 2.171; C 1.297 -2.014 3.269; H 0.414 -2.547 2.910; H 2.126 -2.727 3.287; H 1.105 -1.726 4.307; C 3.170 0.788 2.395; H 4.142 0.288 2.348; H 3.165 1.564 1.625; H 3.121 1.291 3.366; F 1.545 -0.910 0.396"}}, {"species": "AlMe2F", "name": "fluorodimethylaluminium", "formula": "C2H6AlF", "spin": "singlet", "starts_relaxed": {"by the learned potential": 16, "by DFT, until clearly higher": 1}, "in_PBE0-D3(BJ)": {"bonds_to_the_centre": [{"ligand": "Me", "count": 2, "distances_Å": {"Al–C": 1.942}, "bond_order": 0.82, "relaxed_force_constant_N_per_m": 238, "ligand's_intrinsic_charge_e": -0.39}, {"ligand": "F", "count": 1, "distances_Å": {"Al–F": 1.659}, "bond_order": 0.66, "relaxed_force_constant_N_per_m": 427, "ligand's_intrinsic_charge_e": -0.61}], "angles_degrees": {"C–Al–C": [127], "C–Al–F": [116, 117]}, "centre's_charge_e": {"intrinsic": 1.38, "Bader": 2.37}, "dipole_moment_D": 1.95, "highest_filled_level_eV": -7.94, "orbital_gap_eV": 7.37, "zero_point_energy_kJ_per_mol": 192.0, "entropy_at_298_K_J_per_mol_K": 345, "strongest_harmonic_infrared_bands_[cm⁻¹,km/mol]": [[213, 22], [696, 85], [729, 139], [846, 193], [1222, 54]], "atoms_Å": "Al 0.000 0.000 0.000; C -1.895 0.129 -0.402; H -2.464 -0.635 0.134; H -2.076 -0.039 -1.468; H -2.312 1.106 -0.149; C 1.194 1.463 0.452; H 0.687 2.243 1.025; H 1.573 1.937 -0.460; H 2.062 1.124 1.020; F 0.666 -1.518 -0.082"}}], "notes_on_the_results": {"remarks": ["The dimer is bridged by 2 F."]}, "run_times": ["search over shapes, conformers and spins, with the learned potential OrbMol-v2, 2 runs (10 to 20 atoms): 26 to 85 s each on 4 vCPUs (Intel Xeon).", "PBE0-D3(BJ) relaxations and vibrations, in the DFT code (20 atoms): 158 s on 8 vCPUs (AMD EPYC).", "single points in four functionals, with PBE0's charges and bond orders, in the DFT code (20 atoms): 102 s on 8 vCPUs (AMD EPYC).", "PBE0-D3(BJ) relaxations and vibrations, in the DFT code (10 atoms): 23 s on 4 vCPUs (AMD EPYC).", "single points in four functionals, with PBE0's charges and bond orders, in the DFT code (10 atoms): 33 s on 4 vCPUs (AMD EPYC).", "CCSD(T) in a triple-zeta basis, and MP2 in a quadruple-zeta one, in the DFT code (20 atoms): 311 s on 16 vCPUs (AMD EPYC).", "CCSD(T) in a triple-zeta basis, and MP2 in a quadruple-zeta one, in the DFT code (10 atoms): 12 s on 8 vCPUs (AMD EPYC)."]}